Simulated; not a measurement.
{"title": "Selective deposition: a molecule's loss from a full layer of SiMe₃(NMe₂) [(dimethylamino)trimethylsilane] on amorphous Ta₂O₅ with 4.7 OH per nm², by heat", "notation": "A star marks what is bound to the surface. Where an atom or a bond is called the face's, it may be the layer's.", "scope": "Only a few sorts of loss were searched, and “the by-product” is whatever leaves the layer. The molecule's going back as it came isn't among them. A step that takes a proton of the face's was tried only for a molecule with one nearby. No other isomer of what leaves was searched.", "series": [{"series": "Selective deposition: a molecule's loss from a layer of SiMe₃(NMe₂) [(dimethylamino)trimethylsilane] on each surface, by heat", "what_changes": "the surface"}, {"series": "Selective deposition: a molecule's loss from a layer of each inhibitor on amorphous Ta₂O₅ with 4.7 OH per nm², by heat", "what_changes": "the inhibitor"}], "method": {"slab": "The slab was cut from a glass that the learned potential PET-MAD-S 1.6 quenched from the melt, and that r²SCAN+rVV10 relaxed to zero stress. Its lower part is held, and carries three split water molecules. That potential placed the water, and annealed the slab, and r²SCAN+rVV10 then chose among several forms. It carries a layer of SiC₃H₉ from SiMe₃(NMe₂), held by Si–O bonds, in place of some of the face's H (SiMe₃(NMe₂) + H* → SiC₃H₉* + C₂H₇N), with 5 in the cell, or 3.9 per nm². Learned potentials proposed that packing, and it's full by our own criterion. For each sort of loss up to three molecules were tried, from the half that the potential finds better held (or the nearest pairs, for a disulfide), and the easiest is given. A weaker one may go sooner, and the last ones later. For this record DFT relaxed all but the 49 held atoms of the slab's 162 (Ta₂₄Si₅C₁₅H₅₂O₆₆), in a periodic cell of 11.13 by 11.42 Å at 92° (1.27 nm²) that is 32.5 Å high.", "dft": "Plane-wave PAW DFT in our DFT code, with a cutoff of 540 eV (around which the plane waves fade out), the Γ point alone, Gaussian smearing of 0.01 eV and a dipole correction. Each gas is one molecule in a box, at the same cutoff. Structures were converged on r²SCAN+rVV10's own forces, to 0.03 eV/Å unless a doubt says otherwise, by our optimiser, in which a learned potential only chooses the next point. Each energy is then a single point with a search for lower electronic states, magnetic ones included. The values in HSE06-D3(BJ), optB88-vdW, rev-vdW-DF2 and ωB97M-V are such single points on r²SCAN+rVV10's structures, and not those methods' own minima or saddles. VASP 6.6.1 repeated r²SCAN+rVV10's single points, with its own PAW datasets and a cutoff of 600 eV.", "search_for_reactions": "The sorts of reaction were chosen by rule, from the molecule's groups and the face's sites. Each was searched with the potential PET-MAD (PET-MAD-S 1.6, learned from r²SCAN without spin), with D3(BJ) added, from many conformers at a few sites of each kind, by climbing from half-made bonds and by driving them. DFT followed the likeliest paths of the likeliest sorts, going by their tops and by how firmly their products are held. A product is its own path's, and a lower one may lie at another site. A saddle has a negative curvature in DFT, and was followed down on both sides. No barrier was searched for between the layer and a path's own start. A lower path, or another reaction altogether, may exist.", "warnings": "The optimiser's points go through the program's interface for dynamics, which can warn of a trajectory's energy whenever the search jumps to an unrelated structure. A real change of electronic state at a given structure shows against its single point, and is then listed as a doubt.", "states": "All of these are r²SCAN+rVV10's, unless a key names another method. An atom's number is its place in the cell, and a bonded neighbour is any atom within about 1.3 times the sum of the covalent radii, which at a saddle can be a mere contact. Energies count from the surface before the step, with any arriving gas far away. An imaginary wavenumber is from DFT's curvature along a direction that the optimiser's model gave, so its size is a lower limit. A slab's gap and edges are those of the whole thin slab at its k-points, surface states and underside included, so they aren't the material's own. Where a molecule has no bound empty level, its LUMO is a state of its box. The dipole is the whole cell's, and is positive where its positive end is on top. Lists of vibrations hold the other atoms still, and so can give a smaller imaginary one. Positions are those of the molecule and the atoms that hold it, with the vacuum along +z."}, "known_errors": ["This method's transition states missed our check against measurements: r²SCAN+rVV10 put 18 of 19, mostly of small molecules on silicon and metals, lower against the gas than experiments do, and was off by 0.38 eV on average (76% of their mean size, or 3.7 decades in a rate at 250 °C), and rev-vdW-DF2 by 0.30 eV (59%). A second check judged r²SCAN+rVV10's mean errors by pass marks that we fixed beforehand. Its measurements are mostly of small molecules, and its desorptions mostly of weakly bound ones, near 200 K. The 55 free-energy barriers to desorption from metals were 22% off, mostly too high, which passes, but is no better than guessing one value for all (rev-vdW-DF2 was 30% off, mostly too low, and misses). Without Au and Ag r²SCAN+rVV10's error is 32%, which would miss. The 31 on bare oxides and graphite were 18% off, which passes (rev-vdW-DF2 was 29% off, and misses). The 20 prefactors of desorption were 1.5 decades off, mostly too high, which only just passes, but is no better than guessing one value for all. The 16 free-energy barriers to a first reaction on metals were 26% off, mostly too low, which misses (rev-vdW-DF2 was 26% off, mostly too low, and misses). The 14 free-energy barriers to a layer's decomposition on metals were 51% off, mostly too high, which misses, and is no better than guessing one value for all (rev-vdW-DF2 was 50% off, and misses). The worst was four times too high, in a perfect layer that left its fragments no free site, and 3 more layers gave no value. The 10 chances that a precursor reacts at a collision were 4.2 decades off, too high in 8, which misses, and is no better than guessing one value for all (rev-vdW-DF2 was 4.0 decades off, too high in 8, and misses). About half of those references are our estimates from the dose that saturates a face, whereas the calculation is for its best site. The 12 chances that H₂ or CH₄ reacts at a collision with a metal were 1.6 decades off, too high in 12, which passes (rev-vdW-DF2 was 1.0 decades off, too high in 10, and passes). The 43 full layers' densities were 27% off, which misses. On metals the outcome was right for 42 of 43 molecules that react on heating, and 18 of 27 that leave whole, which misses. Another 5 of its slowest cases hadn't ended. No rate was checked for a precursor of Mo, Ru or Hf, on a native oxide, or for any precursor on a layer.", "Outside the rates, energies are electronic ones, extrapolated to no smearing, with no zero-point, thermal or entropy terms and no spin–orbit coupling. They hold for this slab and coverage, and the slab's size wasn't varied for this case.", "The layer is one small, perfect patch, and its neighbours' rearranging adds noise to every energy. A molecule beside a gap, a step or an earlier loss may go much sooner. One that has made further bonds to the face or to its neighbours, which this layer leaves out, may go much later.", "These are calculated steps on ideal slabs, and no forecast of whether or where a film grows, even where the methods agree. A rule that we built on such steps called 22 of 50 published cases of selective deposition rightly (44%), where always saying “no selectivity” gets 25.", "The Ta₂O₅ slab isn't in its lowest form. The values here count from the slab as it was prepared, unless they say otherwise."], "doubts": ["This is one patch of 1.3 nm² of one glass, whose sites differ from each other and from other patches'.", "Some of these results are doubtful; see the notes after them."], "reactions": [{"sort": "leaving with a proton of the face's", "equation": "C₃H₉OSi* + H* → C₃H₁₀OSi", "reacting_bonds": {"where_the_path's_search_began": "with the proton of an OH bonded to two Ta, for the first molecule that was tried", "bonds_to_form": ["H97–O79"], "bonds_to_break": ["O84–H97"], "bonds_free_to_break_or_stay": ["O79–Ta62", "O79–Ta77"]}, "outcome": "One saddle was found on the path.", "values": [{"quantity": "energy of the highest saddle, from the surface before it", "eV": {"r²SCAN+rVV10": 1.22, "HSE06-D3(BJ)": 1.28, "optB88-vdW": 1.14, "rev-vdW-DF2": 1.09, "ωB97M-V": 1.35, "r²SCAN+rVV10 in VASP": 1.22}, "agreement": "The slab's 5 methods with dispersion agree on the sign, and span 0.26 eV, or 21% of r²SCAN+rVV10's value."}, {"quantity": "reaction energy with all the products on the surface, from the surface before it", "eV": {"r²SCAN+rVV10": 0.63, "HSE06-D3(BJ)": 0.66, "optB88-vdW": 0.5, "rev-vdW-DF2": 0.5, "ωB97M-V": 0.67, "r²SCAN+rVV10 in VASP": 0.65}, "agreement": "The slab's 5 methods with dispersion agree on the sign, and span 0.17 eV, or 27% of r²SCAN+rVV10's value."}, {"quantity": "reaction energy with the by-product in the gas, from the surface before it", "eV": {"r²SCAN+rVV10": 1.61, "HSE06-D3(BJ)": 1.58, "optB88-vdW": 1.63, "rev-vdW-DF2": 1.24, "ωB97M-V": 1.83, "r²SCAN+rVV10 in VASP": 1.65}, "agreement": "The slab's 5 methods with dispersion agree on the sign, and span 0.59 eV, or 37% of r²SCAN+rVV10's value."}, {"quantity": "desorption energy of the by-product, which includes the surface's relaxation afterwards, with no barrier searched for", "eV": {"r²SCAN+rVV10": 0.98, "HSE06-D3(BJ)": 0.93, "optB88-vdW": 1.13, "rev-vdW-DF2": 0.74, "ωB97M-V": 1.16, "r²SCAN+rVV10 in VASP": 1.0}, "agreement": "The slab's 5 methods with dispersion agree on the sign, and span 0.42 eV, or 43% of r²SCAN+rVV10's value."}], "states": [{"state": "the path's start", "is": "a minimum", "energy_eV": 0.0, "lengths_Å": {"H97–O79": 2.7, "O84–H97": 0.97, "O79–Ta62": 2.11, "O79–Ta77": 2.18}}, {"state": "the saddle", "is": "a saddle", "energy_eV": 1.22, "lengths_Å": {"H97–O79": 1.17, "O84–H97": 1.33, "O79–Ta62": 2.3, "O79–Ta77": 2.38}, "angles_deg": {"O84–H97–O79": 141, "Ta62–O79–H97": 92, "Ta77–O79–H97": 70}, "imaginary_wavenumber_per_cm": 1179, "bonded_neighbours_Å": {"Ta62": "O52 1.84, O67 1.87, O47 1.88, O71 1.91, O79 2.30", "Ta77": "O69 1.82, O94 1.93, O68 1.94, O67 1.99, O84 2.02, O79 2.38, H97 2.26", "O79": "H97 1.17, Si124 1.71, Ta62 2.30, Ta77 2.38", "O84": "Ta77 2.02, Ta83 2.06", "H97": "O79 1.17, Ta77 2.26"}, "bader_charges_e": {"Ta62": 2.95, "Ta77": 3.03, "O79": -1.5, "O84": -1.28, "H97": 0.63}, "gap_eV": {"r²SCAN+rVV10": 3.64, "HSE06-D3(BJ)": 4.69}, "dipole_e_Å": 0.61}, {"state": "the path's end", "is": "a minimum", "energy_eV": 0.63, "lengths_Å": {"H97–O79": 0.97, "O84–H97": 2.59, "O79–Ta62": 2.63, "O79–Ta77": 2.57}, "bonded_neighbours_Å": {"Ta62": "O52 1.84, O67 1.84, O47 1.86, O71 1.88, O79 2.63", "Ta77": "O69 1.83, O84 1.91, O94 1.92, O67 1.98, O68 2.03, O79 2.57", "O79": "H97 0.97, Si124 1.73, Ta77 2.57, Ta62 2.63", "O84": "Ta77 1.91, Ta83 1.97", "H97": "O79 0.97"}, "bader_charges_e": {"Ta62": 2.93, "Ta77": 3.03, "O79": -1.45, "O84": -1.23, "H97": 0.62}, "gap_eV": {"r²SCAN+rVV10": 3.72, "HSE06-D3(BJ)": 4.75}, "dipole_e_Å": 0.65}, {"state": "the surface after the step", "is": "a minimum", "bonded_neighbours_Å": {"Ta62": "O52 1.85, O71 1.87, O47 1.89, O67 1.89, O51 2.21", "Ta77": "O69 1.86, O94 1.89, O84 1.89, O67 1.91, O68 2.04", "O84": "Ta77 1.89, Ta83 1.93"}, "bader_charges_e": {"Ta62": 2.96, "Ta77": 3.02, "O84": -1.19}, "gap_eV": {"r²SCAN+rVV10": 3.73, "HSE06-D3(BJ)": 4.68}, "band_edges_from_the_vacuum_eV": {"r²SCAN+rVV10": {"highest_filled": -6.45, "lowest_empty": -2.73}, "HSE06-D3(BJ)": {"highest_filled": -7.09, "lowest_empty": -2.41}}, "dipole_e_Å": 0.49, "other_bonds_since_the_reactants": "O51–Ta62 formed"}, {"state": "the leaving gas", "is": "a molecule of SiC₃H₁₀O", "lengths_Å": {"H97–O79": 0.96}, "bonded_neighbours_Å": {"O79": "H97 0.96, Si124 1.66", "H97": "O79 0.96"}, "bader_charges_e": {"O79": -1.43, "H97": 0.58}, "homo_lumo_gap_eV": {"r²SCAN+rVV10": 6.59, "HSE06-D3(BJ)": 6.97}}], "vibrations_at_its_top": {"method": "r²SCAN+rVV10, harmonic, with imaginary wavenumbers written as negative", "moving_atoms": "C3H10O2Si", "zero_point_energy_less_the_reactants_eV": -0.12, "wavenumbers_per_cm": [3142, 3132, 3131, 3114, 3105, 3094, 3037, 3025, 3020, 1655, 1462, 1452, 1450, 1444, 1440, 1435, 1277, 1272, 1267, 1263, 866, 863, 855, 839, 772, 767, 702, 682, 678, 656, 594, 478, 389, 379, 333, 304, 286, 258, 250, 238, 227, 224, 162, 159, 120, 107, 87, -1171]}, "positions_Å": {"the saddle": "O47 7.68 9.46 12.42; O52 9.74 11.05 13.72; Ta62 8.20 10.13 14.10; O67 6.93 11.48 14.34; O68 7.01 13.44 16.30; O69 4.43 12.29 15.43; O71 8.59 8.43 14.88; Ta77 6.05 11.76 16.09; O79 7.97 10.39 16.38; Ta83 4.18 8.64 15.25; O84 5.72 9.77 16.01; O94 5.92 11.68 18.02; H97 6.99 9.73 16.39; Si124 9.39 10.51 17.32; C125 9.06 9.92 19.06; H126 9.22 8.85 19.14; H127 9.76 10.42 19.74; H128 8.05 10.15 19.39; C129 10.76 9.51 16.58; H130 11.65 9.72 17.17; H131 11.00 9.77 15.55; H132 10.58 8.44 16.64; C133 9.88 12.30 17.24; H134 10.05 12.60 16.20; H135 10.82 12.43 17.78; H136 9.14 12.97 17.68", "the surface after the step": "O47 7.62 9.50 12.39; O51 9.94 8.30 12.96; O52 9.93 11.05 13.76; Ta62 8.63 9.76 13.96; O67 7.51 10.92 14.95; O68 7.01 13.34 16.26; O69 4.65 12.23 15.25; O71 8.83 8.39 15.22; Ta77 6.12 11.51 16.13; Ta83 4.06 8.65 15.24; O84 5.40 9.76 16.08; O94 6.17 11.46 18.01"}}], "rates": {"about": "Rates are by transition-state theory, from each named method's energies on r²SCAN+rVV10's structures, with a value for each temperature. The spread is the range of the methods' logarithms. rev-vdW-DF2 and optB88-vdW are close kin, so their agreement shows little. Gases are ideal, with their translation, rigid rotation, symmetry number and spin. Calculated vibrations are r²SCAN+rVV10's harmonic ones, of the whole molecule and of the surface's light atoms that it engages. A small imaginary one counts as real, and any under 50 cm⁻¹ is raised to that. Every site is taken to cover 0.2 nm², to match the calculated one, to ignore its neighbours and to trap each molecule that strikes it while it's empty. Desorption follows from that by detailed balance. “At once” marks a constant over kT/h, about 10¹³ s⁻¹, where this theory fails and no spread is given. A reaction's rate is how fast an unreacted site is converted for good, if that were its only reaction. A layer's group that leaves as a molecule counts as lost only once it's in the gas. Tunnelling, other conformers and a weakly bound molecule's free gliding are left out, so the spread isn't the whole error. These are single steps on an ideal face, and not rates of growth.", "celsius": [150, 250, 350, 450], "reactions": [{"equation": "C₃H₉OSi* + H* → C₃H₁₀OSi", "vibrations": "calculated", "over_its_transition_state": {"log10_prefactor_per_second_at_250_C": 12.8, "arrhenius_activation_energy_eV_at_250_C": {"r²SCAN+rVV10": 1.11, "rev-vdW-DF2": 0.98, "optB88-vdW": 1.03, "HSE06-D3(BJ)": 1.17, "ωB97M-V": 1.24}, "log10_rate_constant_per_second": {"r²SCAN+rVV10": [-0.4, 2.1, 3.8, 5.0], "rev-vdW-DF2": [1.1, 3.3, 4.8, 5.9], "optB88-vdW": [0.5, 2.8, 4.4, 5.6], "HSE06-D3(BJ)": [-1.2, 1.5, 3.3, 4.6], "ωB97M-V": [-2.0, 0.8, 2.7, 4.1], "spread": [3.1, 2.5, 2.1, 1.8]}}, "log10_reverse_rate_constant_per_second": {"r²SCAN+rVV10": [6.7, 7.8, 8.5, 9.0], "rev-vdW-DF2": [6.6, 7.7, 8.4, 9.0], "optB88-vdW": [6.0, 7.3, 8.1, 8.7], "HSE06-D3(BJ)": [6.2, 7.4, 8.2, 8.8], "ωB97M-V": [5.6, 6.9, 7.7, 8.4], "spread": [1.1, 0.9, 0.8, 0.6]}, "desorption_of_its_by_product": {"log10_prefactor_per_second_at_250_C": 19.4, "arrhenius_activation_energy_eV_at_250_C": {"r²SCAN+rVV10": 0.85, "optB88-vdW": 1.01, "HSE06-D3(BJ)": 0.8, "ωB97M-V": 1.04}, "log10_rate_constant_per_second": {"r²SCAN+rVV10": [9.3, 11.2, 12.5, "at once"], "rev-vdW-DF2": [12.1, "at once", "at once", "at once"], "optB88-vdW": [7.4, 9.7, 11.3, 12.4], "HSE06-D3(BJ)": [9.9, 11.7, 12.9, "at once"], "ωB97M-V": [7.0, 9.4, 11.0, 12.1], "spread": [5.1, null, null, null]}}, "log10_rate_per_site_per_second": {"r²SCAN+rVV10": [-0.4, 2.1, 3.8, 5.0], "rev-vdW-DF2": [1.1, 3.3, 4.8, 5.9], "optB88-vdW": [0.5, 2.8, 4.4, 5.6], "HSE06-D3(BJ)": [-1.2, 1.5, 3.3, 4.6], "ωB97M-V": [-2.0, 0.8, 2.7, 4.1], "spread": [3.1, 2.5, 2.1, 1.8]}}]}, "notes_on_the_results": {"doubts": ["The step C₃H₉OSi* + H* → C₃H₁₀OSi uses up a cell's 1 remaining acidic H, so by itself it can take at most 1 of its 5 molecules, and only thins the layer.", "The layer is crowded, in that its weakest molecule gains 0.4 eV less than a lone one in r²SCAN+rVV10. Any one molecule's loss can relieve that, so a fast loss may only thin the layer."]}, "run_times": ["r²SCAN+rVV10 relaxation in our DFT code, with the learned potential PET-MAD choosing the steps, 3 runs (147 to 162 atoms): 126 to 237 s each on 16 vCPUs (AMD EPYC, Intel Xeon).", "r²SCAN+rVV10 single point in our DFT code, with a search for lower electronic states, 7 runs (147 to 162 atoms): 176 to 374 s each on 16 vCPUs (AMD EPYC, Intel Xeon).", "search for the step's paths with the learned potential PET-MAD and D3(BJ) (162 atoms): 1,228 s on 32 vCPUs (AMD EPYC).", "r²SCAN+rVV10 search for saddles and their ends in our DFT code, with the learned potential PET-MAD choosing the steps (162 atoms): 750 s on 16 vCPUs (AMD EPYC).", "r²SCAN+rVV10 relaxation of a molecule in our DFT code, with the learned potential PET-MAD choosing the steps (15 atoms): 41 s on 8 vCPUs (AMD EPYC).", "r²SCAN+rVV10 single point of a molecule in our DFT code, with a search for lower electronic states (15 atoms): 59 s on 8 vCPUs (Intel Xeon).", "rev-vdW-DF2 single point of a molecule in our DFT code, with a search for lower electronic states (15 atoms): 36 s on 8 vCPUs (AMD EPYC).", "optB88-vdW single point of a molecule in our DFT code, with a search for lower electronic states (15 atoms): 34 s on 8 vCPUs (AMD EPYC).", "HSE06-D3(BJ) single point of a molecule in our DFT code, with a search for lower electronic states (15 atoms): 45 s on 8 vCPUs (AMD EPYC).", "ωB97M-V single point of a molecule in our DFT code, with a search for lower electronic states (15 atoms): 124 s on 8 vCPUs (AMD EPYC).", "rev-vdW-DF2 single point in our DFT code, with a search for lower electronic states (162 atoms): 108 s on 16 vCPUs (AMD EPYC).", "optB88-vdW single point in our DFT code, with a search for lower electronic states (162 atoms): 103 s on 16 vCPUs (AMD EPYC).", "HSE06-D3(BJ) single point in our DFT code, with a search for lower electronic states (162 atoms): 24 s on one H200.", "ωB97M-V single point in our DFT code, with a search for lower electronic states (162 atoms): 63 s on one H200.", "rev-vdW-DF2 single points on 3 structures in our DFT code, with a search for lower electronic states (162 atoms): 285 s on 16 vCPUs (AMD EPYC).", "optB88-vdW single points on 3 structures in our DFT code, with a search for lower electronic states (162 atoms): 295 s on 16 vCPUs (AMD EPYC).", "HSE06-D3(BJ) single points on 3 structures in our DFT code, with a search for lower electronic states (162 atoms): 64 s on one H200.", "ωB97M-V single points on 3 structures in our DFT code, with a search for lower electronic states (162 atoms): 178 s on one H200.", "r²SCAN+rVV10 force constants by finite differences in our DFT code, 9 runs (147 to 162 atoms): 163 to 1,192 s each on 16 vCPUs (AMD EPYC, Intel Xeon).", "r²SCAN+rVV10 force constants by finite differences in our DFT code (15 atoms): 792 s on 8 vCPUs (Intel Xeon)."]}